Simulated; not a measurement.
{"formula": "Gd3CuSiS7", "space_group": "P6_3", "property": "surface energy and band edges", "of": {"face": "(1 0 -1 1)", "terminations": ["S (out of GdS), with half a plane of S at 0.34 Å, Cu at 0.84 Å, Gd (out of GdS) at 1.28 Å and Gd at 1.77 Å beneath it as cut", "S (out of GdS), with half a plane of S at 0.79 Å, Gd (out of GdS) at 1.21 Å and SiS at 1.76 Å beneath it as cut"]}, "method": {"name": "r²SCAN on a slab", "program": "dft"}, "notes": ["The cut isn't flat, but goes round some atoms.", "The cut breaks 16.4 Gd–S (2.79 to 3.12 Å) bonds per nm², besides 1.0 Cu–Cu (2.86 Å) and 1.0 Gd–Cu (3.13 Å) contacts, for the two new faces together.", "The slab's two sides differ, so its energy and stress are their means, and any pair of numbers is in the order of the terminations.", "The slab is bare and stoichiometric. A learned potential (PET-OMat, with Tb for Gd) chose its cut.", "The remaining notes are on the crystal's structure and ground state.", "The gap in r²SCAN is typically 20 to 30% too narrow, by our tests.", "r²SCAN can choose the wrong magnetic order, or give one to a crystal that really has none."], "caution": "Some of these results are doubtful; see the notes after them.", "values": {"mean_surface_energy_J_per_m2": null, "ionisation_energy_eV": null, "electron_affinity_eV": null}, "structure": {"cell": {"a": 9.976, "c": 5.72}, "sites": [["Gd", "6c", 0.1271, 0.3571, 0], ["Cu", "2a", 0, 0, 0.4634], ["Si", "2b", "1/3", "2/3", 0.5888], ["S", "2b", "1/3", "2/3", 0.2217], ["S", "6c", 0.0911, 0.2544, 0.4771], ["S", "6c", 0.1088, 0.5851, 0.7349]], "relaxed_in": "r²SCAN", "starting_structure": "a calculated one from the Materials Project", "slab": {"atoms": 120, "thickness_A": 23.8, "surface_cell": {"a": 9.98, "b": 11.5, "gamma": 64.3}}}, "ground_state": {"method": "r²SCAN", "program": "dft", "energy_above_hull_meV_per_atom": 0, "magnetic_order": "ferrimagnetic", "kind_of_order_is_decided_in_this_method": false}, "notes_on_the_results": {"notes": ["As cut, the slab has an electric field inside, from a polar cut or from charge that passes between its sides, and it wasn't relaxed. Another termination of this face needn't have one. Such a field tilts a slab's levels, and makes its energy depend on its thickness. So its figures are unreliable, and none is given as a value.", "The remaining notes are on the crystal's structure and ground state.", "The magnetic order is undecided, since the lowest states are too close to rank with confidence.", "The gap depends on the order: in r²SCAN and on the same k-points, another state, with opposed spins and no net moment, has a gap that is 0.05 eV wider."], "on_the_method": {"known_error": "None applies, since it gives no value."}}, "run_times": {"this_property": ["The learned potential PET-OMat, first guess at the structure, which DFT may not use (24 atoms): 9 s on 4 vCPUs (Intel Xeon).", "The learned potential PET-OMat, screening and relaxations of candidate slabs, 5 runs: from 57 s (at most 96 atoms, 1 face) to 5.2 min (at most 96 atoms, 12 faces) on 16 vCPUs, summing to 13 min.", "r²SCAN relaxation in a fixed cell, 9 runs (spin-polarised, cell with vacuum): from 55 s (72 atoms, 3 k-points, 5 steps) to 12 min (120 atoms, 8 k-points, 6 steps) on 16 vCPUs, summing to 45 min.", "r²SCAN single point, 24 runs (spin-polarised): from 16 s (24 atoms, 36 k-points) to 10 min (72 atoms, 36 k-points, cell with vacuum) on 16 vCPUs, summing to 71 min.", "r²SCAN single point, 2 runs (spin-polarised, cell with vacuum): 35 min (120 atoms, 30 k-points) and 75 min (72 atoms, 36 k-points) on 32 vCPUs (Intel Xeon).", "r²SCAN single point with band energies, 4 runs (spin-polarised): from 16 s (24 atoms, 36 k-points, bands at 1 k-point) to 22 min (120 atoms, 10 k-points, bands at 18 k-points, cell with vacuum) on 16 vCPUs, summing to 40 min.", "HSE06 single point with band energies (24 atoms, 36 k-points, bands at 3 k-points, spin-polarised): 3.4 min on 32 vCPUs (Intel Xeon).", "HSE06 single point, 4 runs (spin-polarised, cell with vacuum): from 5.0 min (48 atoms, 6 k-points) to 19 min (48 atoms, 9 k-points) on 16 vCPUs, summing to 42 min.", "Together these used 117 vCPU-hours.", "These runs were for 7 cuts of its faces together."]}}